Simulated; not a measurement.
{"formula": "C3H10CdNO7P", "space_group": "Cc", "property": "band gap under pressure", "method": {"name": "r²SCAN+rVV10, from cells of slightly less and more volume with the shape and atoms relaxed, at 0 K", "program": "dft", "known_error": "In our tests of r²SCAN on nine mostly stiff crystals without moments, the gap's dE/d ln V was on average 1.0 eV from the measured one and its dE/dP 7 meV per GPa, though a soft crystal's error per GPa can be many times that."}, "notes": ["The remaining notes are on the crystal's structure and ground state.", "The gap in r²SCAN+rVV10 is typically 20 to 30% too narrow, by our tests."], "values": {"gap_slope_with_pressure_meV_per_GPa": 71.9, "gap_slope_with_log_volume_eV": -2.57, "least_direct_gap_slope_with_log_volume_eV": -2.93, "hydrostatic_bulk_modulus_GPa": 35.7}, "structure": {"cell": {"a": 9.737, "b": 4.888, "c": 16.688, "beta": 93.57}, "sites": [["N", "4a", 0.0018, 0.2054, -0.0004], ["H", "4a", 0.021, 0.06, 0.0445], ["H", "4a", 0.0632, 0.0038, 0.896], ["H", "4a", 0.0663, 0.2878, 0.2208], ["H", "4a", 0.0991, 0.4736, 0.4414], ["H", "4a", 0.2108, 0.2722, 0.9862], ["H", "4a", 0.1966, 0.3401, 0.7551], ["H", "4a", 0.2354, 0.0965, 0.8135], ["H", "4a", 0.4131, 0.3706, 0.9355], ["H", "4a", 0.4136, 0.193, 0.515], ["H", "4a", 0.4518, 0.3655, 0.7679], ["Cd", "4a", 0.3397, 0.0799, 0.1785], ["C", "4a", 0.1198, 0.3973, 0.9942], ["C", "4a", 0.378, 0.265, 0.3656], ["C", "4a", 0.468, 0.4407, 0.423], ["P", "4a", 0.1415, 0.3989, 0.5859], ["O", "4a", 0.0008, 0.2671, 0.5964], ["O", "4a", 0.1793, 0.395, 0.1522], ["O", "4a", 0.1849, 0.1447, 0.7622], ["O", "4a", 0.2528, 0.1883, 0.5726], ["O", "4a", 0.3267, 0.052, 0.3922], ["O", "4a", 0.3599, 0.3579, 0.2951], ["O", "4a", 0.4883, 0.1843, 0.7542]], "relaxed_in": "r²SCAN+rVV10", "starting_structure": "a measured one from the Crystallography Open Database"}, "ground_state": {"method": "r²SCAN+rVV10", "program": "dft", "energy_above_hull_meV_per_atom": 112, "band_gap_eV": 5.23, "magnetic_order": "none"}, "notes_on_the_results": {"notes": ["With 2% less and more volume (steps of 0.02 in ln V), and the shape and atoms relaxed, the pressure changes by +0.76 and −0.67 GPa, which is a bulk modulus of 35.7 GPa. Each 1% of volume changes a by 0.44%, b by 0.32% and c by 0.26%, and the angles too.", "The r²SCAN+rVV10 gap changes by +50 meV when squeezed and by −53 meV when stretched, so dE/d ln V is −2.57 eV and dE/dP is 71.9 meV per GPa.", "The least direct gap changes by +58 meV when squeezed and by −59 meV when stretched, so its dE/d ln V is −2.93 eV and its dE/dP is 81.9 meV per GPa."]}, "run_times": {"this_property": ["r²SCAN+rVV10 relaxation in a fixed cell, 9 runs (46 atoms, 120 k-points): from 27 s (4 steps) to 94 s (8 steps) on 16 vCPUs (AMD EPYC), summing to 9.6 min.", "r²SCAN+rVV10 single point with band energies, 3 runs (46 atoms, 24 k-points): from 13 s to 19 s (both of those: bands at 33 k-points) on 16 vCPUs (AMD EPYC), summing to 47 s.", "Together these used 2.8 vCPU-hours."]}}